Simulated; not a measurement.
{"formula": "W7Mo5", "space_group": "Cmmm", "property": "optical response and colour of a metal", "method": {"name": "r²SCAN", "program": "dft", "known_error": "In our tests on 21 metals, its reflectance near 633 nm missed the measured one by 4 percentage points in the median, but by 19 to 28 in copper, TiN and AuAl₂, and in an earlier test by 38 in VN."}, "notes": ["The spectrum is that of independent particles, without local fields or spin–orbit coupling. The free electrons' damping isn't calculated, but taken as 0.1 eV. The transitions between bands are smeared by 0.1 eV, and their lifetimes, which would smooth peaks and dips, are left out.", "A reflectance is a flat surface's at normal incidence, and the colour is that of its mirror reflection in daylight. They and ε are means over polarisations. The film is free-standing and has that mean ε, and the sunlight is AM1.5G. The sphere is far smaller than the wavelength, and a value for a range is a mean over photon energy.", "The lowest plasmon is taken as the first energy at which ε₁ rises through zero with an ε₂ under 2, or under 5 if that zero is sharp. The strongest peak of energy loss can lie far higher. Over 8 eV ε₁ often grazes zero, so the plasmon can be many eV wide, and another zero could have counted. Its energy hasn't been tested against measurement."], "structure": {"cell": {"a": 6.323, "b": 18.975, "c": 3.16}, "sites": [["W", "2a", 0, 0, 0], ["W", "4i", 0, 0.1667, 0], ["W", "8q", 0.2493, 0.4165, 0.5], ["Mo", "2b", 0.5, 0, 0], ["Mo", "4f", 0.25, 0.25, 0.5], ["Mo", "4i", 0, 0.3329, 0]], "relaxed_in": "r²SCAN", "starting_structure": "a calculated one from the Alexandria database"}, "values": {"unscreened_plasma_energy_of_free_electrons_eV": 7.32, "polarisation_of_plasmon_and_onset": "none, as they are those of the mean ε", "lowest_plasmon_eV": 10.63, "interband_onset_eV": null, "reflectance_percent": {"450 nm": 55, "550 nm": 57, "633 nm": 58, "650 nm": 57}, "permittivity_at_633_nm": {"ε1": 4.9, "ε2": 30}, "interband_ε2": {"0.5 eV": 23, "0.75 eV": 26, "1 eV": 21, "1.25 eV": 18, "1.5 eV": 20, "2 eV": 29, "3 eV": 24, "5 eV": 25}, "colour_CIELAB": {"L*": 80, "a*": 0, "b*": 2, "C*": 2}, "sunlight_absorbed_by_an_opaque_piece_percent": 36, "daylight_through_a_10_nm_film_percent": 16, "width_of_hyperbolic_range_eV": 0.0, "absorption_of_a_small_sphere_in_water_um2_per_um3": {"400 to 700 nm": 9.6, "700 to 1350 nm": 5.2}, "mean_interband_ε2_from_800_to_2500_nm": 21}, "ground_state": {"method": "r²SCAN", "program": "dft", "energy_above_hull_meV_per_atom": 7, "magnetic_order": "none"}, "notes_on_the_results": {"notes": ["The free electrons' plasma energy is 7.32 eV (7.3 along a, 7.3 along b and 7.4 along c). The mean ε₁ first rises through zero at 1.49 eV, but with an ε₂ of 21 that is too damped to count as a plasmon. The lowest zero that is sharp, or has little loss, is the plasmon at 10.63 eV.", "Up to 8 eV, the mean ε₂ of the transitions between bands has local peaks of 29 at 2.0 eV and 26 at 5.2 eV. It is already over 1 at 0.3 eV, the lowest energy that is looked at, so no onset is given. A clear window, in which it stays under 1 just above the plasmon, is looked for only where the plasmon lies under 5 eV.", "Between 0.5 and 5 eV, a small sphere of it in water absorbs with its most prominent peak at 1.44 eV, where its cross-section for each volume is 7.5 μm² per μm³ and ε is −2.1 + 20i. By 5 eV that cross-section has risen further, to 21. The sphere's plasmon needs ε₁ near −3.5 and a small ε₂.", "From 4.84 eV to 4.93 eV, ε₁ is negative for one polarisation and positive for another. But to count as hyperbolic it has to be larger in size than ε₂ in both, and no such range is 0.05 eV wide. Within that stretch it comes nearest at 4.89 eV, where ε is 0.57 + 24i along a, 0.55 + 24i along b and −0.64 + 24i along c."]}, "run_times": {"this_property": ["r²SCAN single point with independent-particle optics (12 atoms, 336 k-points, 168-point k-mesh for the optics, 206 bands, k·p interpolation between the k-points): 5.9 min on 4 vCPUs (Intel Xeon)."]}}